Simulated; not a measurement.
{"formula": "Ag3IrBr8", "space_group": "R-3m", "property": "optical response and colour of a metal", "method": {"name": "r²SCAN+rVV10", "program": "dft", "known_error": "In our tests on 21 metals, its reflectance near 633 nm missed the measured one by 4 percentage points in the median, but by 19 to 28 in copper, TiN and AuAl₂, and in an earlier test by 38 in VN."}, "notes": ["The spectrum is that of independent particles, without local fields or spin–orbit coupling. The free electrons' damping isn't calculated, but taken as 0.1 eV. The transitions between bands are smeared by 0.1 eV, and their lifetimes, which would smooth peaks and dips, are left out.", "A reflectance is a flat surface's at normal incidence, and the colour is that of its mirror reflection in daylight. They and ε are means over polarisations. The film is free-standing and has that mean ε, and the sunlight is AM1.5G. The sphere is far smaller than the wavelength, and a value for a range is a mean over photon energy. The dip is the lowest clear local minimum from 390 to 750 nm, and its place is only rough.", "r²SCAN+rVV10 puts the filled d bands of Ag too high, so any transitions from them begin too low, in a true metal by some tenths of an eV. Local fields would change ε most for light polarised perpendicular to its layers.", "The lowest plasmon is taken as the first energy at which ε₁ rises through zero with an ε₂ under 2, or under 5 if that zero is sharp. The strongest peak of energy loss can lie far higher. Over 8 eV ε₁ often grazes zero, so the plasmon can be many eV wide, and another zero could have counted. Its energy hasn't been tested against measurement."], "caution": "The crystal's structure or ground state is in some doubt; see the notes after the results.", "structure": {"cell": {"a": 7.986, "c": 17.425}, "sites": [["Ag", "9d", 0.5, 0, 0.5], ["Ir", "3b", 0, 0, 0.5], ["Br", "6c", 0, 0, 0.2424], ["Br", "18h", 0.1451, 0.8549, 0.5834]], "relaxed_in": "r²SCAN+rVV10", "starting_structure": "a guess, made by putting other elements into another crystal's structure, and relaxing or resizing it with learned potentials"}, "values": {"unscreened_plasma_energy_of_free_electrons_eV": 1.86, "least_unscreened_plasma_energy_over_polarisations_eV": 1.71, "polarisation_of_plasmon_and_onset": "across c", "lowest_plasmon_eV": 17.85, "interband_onset_eV": null, "reflectance_percent": {"450 nm": 12, "550 nm": 12, "633 nm": 10, "650 nm": 11}, "permittivity_at_633_nm": {"ε1": 2.9, "ε2": 1.5}, "dip_in_reflectance": {"wavelength_nm": 620, "reflectance_percent": 10}, "interband_ε2": {"0.5 eV": 6.2, "0.75 eV": 3.7, "1 eV": 1.9, "1.25 eV": 1.9, "1.5 eV": 1.3, "2 eV": 1.3, "3 eV": 0.83, "5 eV": 3.3}, "colour_CIELAB": {"L*": 40, "a*": -2, "b*": -3, "C*": 4}, "sunlight_absorbed_by_an_opaque_piece_percent": 82, "daylight_through_a_10_nm_film_percent": 85, "width_of_hyperbolic_range_eV": 0.0, "absorption_of_a_small_sphere_in_water_um2_per_um3": {"400 to 700 nm": 5.8, "700 to 1350 nm": 8.6}, "mean_interband_ε2_from_800_to_2500_nm": 2.6}, "ground_state": {"method": "r²SCAN+rVV10", "program": "dft", "energy_above_hull_meV_per_atom": 1, "magnetic_order": "none"}, "notes_on_the_results": {"notes": ["The free electrons' plasma energy is 1.86 eV (1.9 across c and 1.7 along c). The plasmon is given for light polarised across c, where the crystal conducts best. That polarisation's ε₁ first rises through zero at 0.96 eV, but with an ε₂ of 2.7 that is too damped to count as a plasmon. With such a loss a zero counts only if its width is under a fifth of its energy, and this one's width is 0.40 eV. The lowest zero that is sharp, or has little loss, is the plasmon at 17.85 eV. By axis, the lowest plasmons are: none under 8 eV (a zero at 0.96 eV is too damped) across c and 1.09 eV along c.", "Up to 8 eV, the mean ε₂ of the transitions between bands has local peaks of 2.3 at 1.8 eV and 5.3 at 6.6 eV. For light polarised across c, the ε₂ of the transitions between bands is already over 1 at 0.3 eV, the lowest energy that is looked at, so no onset is given. But it falls under 1 higher up. Counting only energies below 5 eV, it stays there longest from 2.90 eV, and that stretch ends at 3.29 eV. A clear window, in which it stays under 1 just above the plasmon, is looked for only where the plasmon lies under 5 eV.", "Between 0.5 and 5 eV, a small sphere of it in water absorbs with its most prominent peak at 0.87 eV, where its cross-section for each volume is 27 μm² per μm³ and ε is −3.3 + 2.4i for the polarisation that absorbs most. The sphere's plasmon needs ε₁ near −3.5 and a small ε₂.", "From 0.97 eV to 1.09 eV, ε₁ is negative for one polarisation and positive for another. But to count as hyperbolic it has to be larger in size than ε₂ in both, and no such range is 0.05 eV wide. Within that stretch it comes nearest at 1.05 eV, where ε is 0.93 + 2.6i across c and −0.45 + 1.2i along c.", "The remaining notes are on the crystal's structure and ground state.", "In our runs, under 1% of the halogen-rich crystals that began from a measured structure were metals without moments. So the real crystal may distort, split its valences or take moments, and have a gap, though HSE06 seldom opened one in such a metal's own structure."]}, "run_times": {"this_property": ["r²SCAN+rVV10 single point with independent-particle optics (12 atoms, 6×6×6 k-mesh, 159 bands, k·p interpolation between the k-points): 2.2 min on 4 vCPUs (Intel Xeon)."]}}